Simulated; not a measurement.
{"formula": "RbTl(SeH)2", "space_group": "I4/m", "property": "electric field gradients and quadrupole couplings", "method": {"name": "r²SCAN+rVV10", "program": "dft", "known_error": "In our tests on 74 crystals, 83 quadrupole couplings of various elements lay typically 10% from the measured ones, and within 25% four times in five, though small ones can be far off."}, "notes": ["The gradients are for atoms at rest. Vzz is the tensor's principal value of largest size. A coupling is the size of eQVzz/h, for the isotope's tabulated quadrupole moment Q (Stone, IAEA, INDC(NDS)-0833, 2021).", "Spin–orbit coupling is left out, which can move the gradients at and beside Tl. In our tests it moved some heavy elements' by next to nothing, and Bi's in Bi₂Se₃ by over half.", "We haven't compared a gradient at Tl with measurement, so the known error doesn't cover it.", "Our tests had no ²H.", "The remaining notes are on the crystal's structure and ground state.", "The gap in r²SCAN+rVV10 is typically 20 to 30% too narrow, by our tests.", "With spin–orbit coupling a gap in r²SCAN+rVV10 is usually too narrow, so it needn't be nearer the real one than the gap without."], "values": {"sites": {"Rb": {"Vzz_1e21_V_per_m2": -0.64, "asymmetry": 0.0, "Vzz_axis": "along c", "isotope": "87Rb", "quadrupole_coupling_size_MHz": 2.06, "highest_NQR_line_MHz": 1.03}, "Tl": {"Vzz_1e21_V_per_m2": -1.49, "asymmetry": 0.0}, "H": {"Vzz_1e21_V_per_m2": 1.5, "asymmetry": 0.01, "isotope": "2H", "quadrupole_coupling_size_MHz": 0.103, "highest_NQR_line_MHz": 0.078}, "Se": {"Vzz_1e21_V_per_m2": 36.4, "asymmetry": 0.03}}}, "structure": {"cell": {"a": 7.863, "c": 9.012}, "sites": [["Rb", "4d", 0, 0.5, 0.25], ["Tl", "4e", 0, 0, 0.2218], ["H", "8h", 0.2432, 0.4131, 0], ["Se", "8h", 0.2239, 0.7543, 0]], "relaxed_in": "r²SCAN+rVV10", "starting_structure": "a calculated one, made by putting other elements into a structure from the Materials Project or the Crystallography Open Database and relaxing it with the learned potential PET-OMat"}, "ground_state": {"method": "r²SCAN+rVV10", "program": "dft", "energy_above_hull_meV_per_atom": 10, "magnetic_order": "none"}, "run_times": {"this_property": ["r²SCAN+rVV10 single point with electric field gradients (12 atoms, 128 k-points): 17 s on 4 vCPUs (Intel Xeon)."]}}